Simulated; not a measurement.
{"subject": "A step of wet etching: the Si–Ge bond of Si(GeH₃)(OH)₂–GeH₃, attacked in water by HF₂⁻, with 3 further water molecules", "context": "The cluster is a free molecule that stands for one site of SiGe, with no lattice to hold it. The etchant is met in buffered and dilute HF. Clusters and etchants are crossed systematically, so this needn't be a workable etch, and one step's rate isn't a film's etch rate.", "cluster_smiles": "O[Si:1](O)([GeH3])[GeH3:2]", "etchant_smiles": "[F-:3].F", "numbered_atoms": "1 is the centre, 2 leaves it, and 3 or an atom like it attacks. Protons on N, O, S and halogens are free to move, so the names are of the starting forms.", "total_charge": -1, "method": {"search": "A learned potential (OrbMol-v2), with a correction for the solvent that we fitted to DFT, searched at random for the complexes, intermediates and saddles, with protons passing directly or by way of the other molecules. It kept only paths on which the named etchant breaks the named bond, though a water may bind the centre too, and which leave the cluster's other bonds whole. So an attack by another of the molecules, on another bond or on a capping group may be faster. Most of that search ran on a quicker network that we taught to copy the potential, which then refined the lowest. All structures are closed shells, so no path by way of radicals, or of the solid's own electrons and holes, was searched.", "structures_and_vibrations": "B3LYP-D4 in PySCF, in a C-PCM continuum of water with SMD's radii (but at least 2 Å for metals), then converged the lowest candidates, followed each saddle downhill to both its ends by relaxations in short steps, and gave the vibrations, by differences of its forces. Its basis is def2-SVP on H to F, and def2-TZVP on heavier atoms without the main groups' f functions, with diffuse functions on N, chalcogens and halogens. Every structure, vibration and energy here is from DFT or beyond. ", "energies": "Final energies are single points by PySCF, in the def2-TZVPD basis with density fitting, in SMD's continuum of water at 25 °C, with SMD18's radii for Br and I and at least 2 Å for each metal. Elements past Kr have def2's scalar-relativistic core potentials, and there is no other relativity, no spin–orbit coupling and no counterpoise correction. The second continuum is C-PCM, with 1.2 times the van der Waals radii (1.32 Å for H, and at least 2.4 Å for metals) and no surface tensions. The values in a vacuum are on the same structures. There most ions with two or more negative charges don't bind their last electrons, which only the basis holds in. CCSD(T) is a composite estimate of its basis limit in a vacuum, with ωB97M-V's solvation energy added: Hartree–Fock in quadruple zeta, MP2's correlation extrapolated from triple and quadruple zeta (both by PySCF), and Psi4's DLPNO-CCSD(T) less its local MP2 in triple zeta, with its normal cut-offs, but for a tight one on pairs and looser ones on triples. The bases are jun-cc-pV(n+d)Z for H, B to F and Al to Cl, cc-pwCVnZ for the d block, and aug-cc-pwCVnZ less its highest diffuse shell for the heavier p block, with core potentials from Cu on. The d block's outer cores and the heavier p block's d shells are correlated, and other cores are frozen. On 14 small reactions of ours, the local approximation was 0.014 eV (0.6% of their mean size) from canonical CCSD(T) on average, and at most 0.04 eV (3%), and bound every complex a little too weakly.", "charges_and_bond_orders": "Charges, Wiberg's bond orders (both in intrinsic atomic orbitals) and frontier levels are ωB97M-V's in SMD. Atoms are numbered by their lines in that point's own structure, and angles are in degrees.", "free_energies": "A free energy adds to each method's energy the zero-point and thermal terms of a rigid rotor and harmonic oscillator, with Grimme's free-rotor entropy for soft modes, at 1 mol/L. Each state is the lowest arrangement that was found for it, with no symmetry number or entropy of conformers, so values are for one bond. Changes of conformer and of hydrogen bonds, the moves of protons away from an intermediate's centre or within the reactants' and products' complexes, and a metal's uptake of water are all taken to be fast.", "barriers_and_rates": "The barrier is the largest rise in free energy along the path, from the separate reactants, their complex, or any intermediate that is reached before that rise's top. B3LYP-D4, with estimated thermal terms, judges which minima off the path are so reached. But where such a minimum seemed deep enough to raise the barrier, and its way in lay within about 30 kJ/mol of that top, ωB97M-V at 25 °C settles it for all methods. Every method's barrier is along the path that is lowest by ωB97M-V, which needn't be its own lowest. Rates are Eyring's, with no tunnelling or recrossing. The continuum is that of pure water at 25 °C at every temperature, which is a rough stand-in for a hot or concentrated bath, and its own entropy is counted in the energy. Bringing molecules together costs a gas's entropy here, so a barrier from the separate reactants probably grows too fast with temperature, by roughly 15 kJ/mol in 100 K, and these rates give no reliable activation energy."}, "known_errors": "These calculations missed their check against measurements, in every method. On 31 measured rates of molecules in water, ωB97M-V's barriers are 13 kJ/mol (17%) off on average, which is over a hundredfold in rate. It orders 49 of 53 clearly different pairs of molecules' rates rightly, but its differences are about as far off as the measured ones are large. Against 19 etch rates of Si, Ge and their compounds, each taken as one site's barrier, it's 27 kJ/mol (30%) off, and orders only 16 of 21 clear pairs rightly, so it doesn't predict selectivities. Its 22 activation energies are 30 kJ/mol (51%) too low on average. No molecule tested an oxidation, fluoride's attack on Si, or any bond of Si or Ge but Si–O, and nothing tested HfO₂, ZrO₂, a low-k film or any III–V compound but AlN. For bonds of Ge, ωB97M-V rightly makes SiGe slower than Si in TMAH, but with a barrier 40 kJ/mol (46%) too high. That of Ge in H₂O₂ is 57 (83%) too high, which wrongly makes it slower than Si there, though it really etches far faster. In our own tests, three new searches in place of the one, with an earlier and less thorough way of following them up, moved 102 barriers by 4 kJ/mol (6%) on average, 13 of them by over 10, and by at most 26. Converging and vibrating the structures again in a triple-zeta basis on every atom moved 21 smaller cases' barriers by 1.2 kJ/mol (1.4%) on average, and by at most 4. The forces leave out the grid's response. Adding it, on a finer grid, moved 34 structures' free energies by 0.3 kJ/mol on average (0.4% of a typical barrier), and by at most 3.", "separate_reactants": {"about": "The zero of every level is the cluster alone at 1 mol/L, and the etchant together with its waters at 1 mol/L, each in the continuum. The etchant's waters are arranged as in a further search, for forms with fewer hydrogen bonds, whose softer vibrations lower the free energy. ", "cluster": {"centre": "Si2", "centre's_charge": 1.14, "centre's_neighbours": [{"atoms": "Si2–Ge5", "group": "GeH₃, which leaves", "length_ang": 2.399, "bond_order": 0.91, "charge": 0.15}, {"atoms": "Si2–O1", "group": "OH", "length_ang": 1.664, "bond_order": 0.75, "charge": -0.91, "hydrogen_bonds_accepted": 0, "angle_from_the_leaving_atom": 110}, {"atoms": "Si2–O3", "group": "OH", "length_ang": 1.664, "bond_order": 0.75, "charge": -0.91, "hydrogen_bonds_accepted": 0, "angle_from_the_leaving_atom": 110}, {"atoms": "Si2–Ge4", "group": "GeH₃", "length_ang": 2.386, "bond_order": 0.94, "charge": 0.19, "angle_from_the_leaving_atom": 115}], "highest_filled_eV": -9.09, "lowest_empty_eV": 0.843}, "etchant_with_its_waters": {"molecules": "HF₂⁻ + 3 H₂O", "highest_filled_eV": -11.33, "imaginary_modes_counted_as_real_per_cm": ["52i"]}}, "mechanism": "associative: the centre takes a new group, and the bond breaks afterwards", "lowest_path_found": [{"point": "the reactants' complex", "molecules": "Ge₂SiH₈O₂ + HF₂⁻ + 3 H₂O", "free_energy_at_25_C_kJ_per_mol": {"ωB97M-V": 25.6, "PBE0-D3(BJ)": 18.8, "r²SCAN-D4": 12.2, "LC-ωPBE-D3(BJ)": 30.2, "CCSD(T)": 30.5, "ωB97M-V in C-PCM": 17.0}, "energy_without_thermal_terms_by_ωB97M-V_kJ_per_mol": -54.8, "centre": "Si2", "centre's_charge": 1.14, "centre's_neighbours": [{"atoms": "Si2–Ge5", "group": "GeH₃, which leaves", "length_ang": 2.394, "bond_order": 0.92, "charge": 0.17}, {"atoms": "Si2–O1", "group": "OH", "length_ang": 1.659, "bond_order": 0.76, "charge": -0.91, "hydrogen_bonds_accepted": 1, "angle_from_the_leaving_atom": 111}, {"atoms": "Si2–O3", "group": "OH", "length_ang": 1.651, "bond_order": 0.78, "charge": -0.93, "hydrogen_bonds_accepted": 0, "angle_from_the_leaving_atom": 105}, {"atoms": "Si2–Ge4", "group": "GeH₃", "length_ang": 2.396, "bond_order": 0.91, "charge": 0.15, "angle_from_the_leaving_atom": 114}]}, {"point": "saddle 1", "what": "Between the two ends of its descents, Si2–F6 forms.", "unstable_mode_per_cm": "101i", "that_mode_mostly_changes": ["Si2–F6"], "free_energy_at_25_C_kJ_per_mol": {"ωB97M-V": 60.7, "PBE0-D3(BJ)": 62.8, "r²SCAN-D4": 54.0, "LC-ωPBE-D3(BJ)": 66.8, "CCSD(T)": 72.2, "ωB97M-V in C-PCM": 54.7}, "energy_without_thermal_terms_by_ωB97M-V_kJ_per_mol": -20.3, "centre": "Si2", "centre's_charge": 1.14, "centre's_neighbours": [{"atoms": "Si2–Ge5", "group": "GeH₃, which leaves", "length_ang": 2.388, "bond_order": 0.92, "charge": 0.17}, {"atoms": "Si2–O1", "group": "OH", "length_ang": 1.683, "bond_order": 0.7, "charge": -0.88, "hydrogen_bonds_accepted": 1, "angle_from_the_leaving_atom": 118}, {"atoms": "Si2–O3", "group": "OH", "length_ang": 1.699, "bond_order": 0.68, "charge": -0.89, "hydrogen_bonds_accepted": 1, "angle_from_the_leaving_atom": 99}, {"atoms": "Si2–Ge4", "group": "GeH₃", "length_ang": 2.388, "bond_order": 0.91, "charge": 0.18, "angle_from_the_leaving_atom": 117}, {"atoms": "Si2–F6", "group": "F", "length_ang": 2.372, "bond_order": 0.14, "charge": -0.7, "hydrogen_bonds_accepted": 1, "angle_from_the_leaving_atom": 80}]}, {"point": "intermediate 1", "what": "an adduct", "molecules": "Ge₂SiH₈O₂F⁻ + HF + 3 H₂O", "free_energy_at_25_C_kJ_per_mol": {"ωB97M-V": 43.0, "PBE0-D3(BJ)": 43.7, "r²SCAN-D4": 33.2, "LC-ωPBE-D3(BJ)": 51.7, "CCSD(T)": 53.5, "ωB97M-V in C-PCM": 30.8}, "energy_without_thermal_terms_by_ωB97M-V_kJ_per_mol": -38.0, "centre": "Si2", "centre's_charge": 1.24, "centre's_neighbours": [{"atoms": "Si2–Ge5", "group": "GeH₃, which leaves", "length_ang": 2.41, "bond_order": 0.87, "charge": 0.11}, {"atoms": "Si2–O1", "group": "OH", "length_ang": 1.757, "bond_order": 0.58, "charge": -0.92, "hydrogen_bonds_accepted": 1, "angle_from_the_leaving_atom": 96}, {"atoms": "Si2–O3", "group": "OH", "length_ang": 1.713, "bond_order": 0.65, "charge": -0.86, "hydrogen_bonds_accepted": 1, "angle_from_the_leaving_atom": 117}, {"atoms": "Si2–Ge4", "group": "GeH₃", "length_ang": 2.406, "bond_order": 0.88, "charge": 0.12, "angle_from_the_leaving_atom": 123}, {"atoms": "Si2–F6", "group": "F", "length_ang": 1.811, "bond_order": 0.4, "charge": -0.68, "hydrogen_bonds_accepted": 0, "angle_from_the_leaving_atom": 87}]}, {"point": "saddle 2", "what": "Between the two ends of its descents, Si2–Ge5 breaks.", "unstable_mode_per_cm": "91i", "that_mode_mostly_changes": ["Si2–Ge5"], "free_energy_at_25_C_kJ_per_mol": {"ωB97M-V": 46.7, "PBE0-D3(BJ)": 47.5, "r²SCAN-D4": 36.5, "LC-ωPBE-D3(BJ)": 71.0, "CCSD(T)": 52.6, "ωB97M-V in C-PCM": 36.1}, "energy_without_thermal_terms_by_ωB97M-V_kJ_per_mol": -34.7, "centre": "Si2", "centre's_charge": 1.48, "centre's_neighbours": [{"atoms": "Si2–Ge5", "group": "GeH₃, which leaves", "length_ang": 3.036, "bond_order": 0.33, "charge": -0.28}, {"atoms": "Si2–O1", "group": "OH", "length_ang": 1.656, "bond_order": 0.74, "charge": -0.89, "hydrogen_bonds_accepted": 1, "angle_from_the_leaving_atom": 89}, {"atoms": "Si2–O3", "group": "OH", "length_ang": 1.676, "bond_order": 0.7, "charge": -0.87, "hydrogen_bonds_accepted": 1, "angle_from_the_leaving_atom": 84}, {"atoms": "Si2–Ge4", "group": "GeH₃", "length_ang": 2.379, "bond_order": 0.91, "charge": 0.16, "angle_from_the_leaving_atom": 81}, {"atoms": "Si2–F6", "group": "F", "length_ang": 1.671, "bond_order": 0.52, "charge": -0.63, "hydrogen_bonds_accepted": 0, "angle_from_the_leaving_atom": 176}]}, {"point": "intermediate 2", "what": "an intermediate with the bond broken and a new group on the centre", "molecules": "GeSiH₅O₂F + GeH₃⁻ + HF + 3 H₂O", "free_energy_at_25_C_kJ_per_mol": {"ωB97M-V": 24.8, "PBE0-D3(BJ)": 26.6, "r²SCAN-D4": 14.8, "LC-ωPBE-D3(BJ)": 53.0, "CCSD(T)": 31.2, "ωB97M-V in C-PCM": 16.0}, "energy_without_thermal_terms_by_ωB97M-V_kJ_per_mol": -51.1, "centre": "Si2", "centre's_charge": 1.62, "centre's_neighbours": [{"atoms": "Si2–Ge5", "group": "GeH₃, which leaves", "length_ang": 4.795, "bond_order": 0, "charge": -0.37}, {"atoms": "Si2–O1", "group": "OH", "length_ang": 1.629, "bond_order": 0.79, "charge": -0.94, "hydrogen_bonds_accepted": 0, "angle_from_the_leaving_atom": 75}, {"atoms": "Si2–O3", "group": "OH", "length_ang": 1.635, "bond_order": 0.77, "charge": -0.91, "hydrogen_bonds_accepted": 1, "angle_from_the_leaving_atom": 76}, {"atoms": "Si2–Ge4", "group": "GeH₃", "length_ang": 2.377, "bond_order": 0.91, "charge": 0.14, "angle_from_the_leaving_atom": 70}, {"atoms": "Si2–F6", "group": "F", "length_ang": 1.628, "bond_order": 0.6, "charge": -0.6, "hydrogen_bonds_accepted": 0, "angle_from_the_leaving_atom": 176}]}, {"point": "saddle 3", "what": "Between the two ends of its descents, H25 moves from O8 to Ge5.", "unstable_mode_per_cm": "730i", "that_mode_mostly_changes": ["O8–H25", "Ge5–H25"], "free_energy_at_25_C_kJ_per_mol": {"ωB97M-V": 43.8, "PBE0-D3(BJ)": 39.4, "r²SCAN-D4": 22.4, "LC-ωPBE-D3(BJ)": 61.5, "CCSD(T)": 53.8, "ωB97M-V in C-PCM": 36.1}, "energy_without_thermal_terms_by_ωB97M-V_kJ_per_mol": -17.9, "centre": "Si2", "centre's_charge": 1.62, "centre's_neighbours": [{"atoms": "Si2–Ge5", "group": "GeH₃, which leaves", "length_ang": 4.845, "bond_order": 0, "charge": -0.18}, {"atoms": "Si2–O1", "group": "OH", "length_ang": 1.634, "bond_order": 0.78, "charge": -0.94, "hydrogen_bonds_accepted": 0, "angle_from_the_leaving_atom": 90}, {"atoms": "Si2–O3", "group": "OH", "length_ang": 1.62, "bond_order": 0.81, "charge": -0.94, "hydrogen_bonds_accepted": 1, "angle_from_the_leaving_atom": 71}, {"atoms": "Si2–Ge4", "group": "GeH₃", "length_ang": 2.382, "bond_order": 0.9, "charge": 0.13, "angle_from_the_leaving_atom": 61}, {"atoms": "Si2–F6", "group": "F", "length_ang": 1.63, "bond_order": 0.6, "charge": -0.6, "hydrogen_bonds_accepted": 0, "angle_from_the_leaving_atom": 167}], "other_changing_bonds": [{"atoms": "Ge5–H25", "length_ang": 1.936, "bond_order": 0.45}, {"atoms": "O8–H25", "length_ang": 1.168, "bond_order": 0.46}]}, {"point": "the products' complex", "molecules": "GeSiH₅O₂F + GeH₄ + F⁻ + 3 H₂O", "free_energy_at_25_C_kJ_per_mol": {"ωB97M-V": -82.7, "PBE0-D3(BJ)": -69.6, "r²SCAN-D4": -89.2, "LC-ωPBE-D3(BJ)": -69.8, "CCSD(T)": -75.4, "ωB97M-V in C-PCM": -83.8}, "energy_without_thermal_terms_by_ωB97M-V_kJ_per_mol": -157.4, "centre": "Si2", "centre's_charge": 1.64, "centre's_neighbours": [{"atoms": "Si2–Ge5", "group": "GeH₄, which leaves", "length_ang": 5.086, "bond_order": 0, "charge": 0.38}, {"atoms": "Si2–O1", "group": "OH", "length_ang": 1.628, "bond_order": 0.78, "charge": -0.95, "hydrogen_bonds_accepted": 0}, {"atoms": "Si2–O3", "group": "OH", "length_ang": 1.621, "bond_order": 0.8, "charge": -0.96, "hydrogen_bonds_accepted": 0}, {"atoms": "Si2–Ge4", "group": "GeH₃", "length_ang": 2.384, "bond_order": 0.88, "charge": 0.11}, {"atoms": "Si2–F6", "group": "F", "length_ang": 1.628, "bond_order": 0.6, "charge": -0.6, "hydrogen_bonds_accepted": 0}]}], "barrier": {"at_25_C_kJ_per_mol": {"ωB97M-V": 60.7, "PBE0-D3(BJ)": 62.8, "r²SCAN-D4": 54.0, "LC-ωPBE-D3(BJ)": 71.0, "CCSD(T)": 72.2, "ωB97M-V in C-PCM": 54.7}, "range_over_the_methods_kJ_per_mol": 18.2, "that_range_as_percent_of_ωB97M-V's_barrier": 30, "by_ωB97M-V_it_runs": "from the separate reactants to saddle 1", "its_parts_by_ωB97M-V_kJ_per_mol": {"energy_in_a_vacuum": -86.9, "the_continuum": 66.6, "zero_point_energy": 14.2, "thermal_enthalpy": -7.9, "minus_T_times_entropy": 74.7}, "the_same_rise_by_the_structures'_B3LYP-D4_kJ_per_mol": 64.4}, "rates": [{"celsius": 25, "barrier_by_ωB97M-V_kJ_per_mol": 60.7, "log10_of_the_rate_per_second_with_1_mol_per_L_of_etchant": {"ωB97M-V": 2.2, "PBE0-D3(BJ)": 1.8, "r²SCAN-D4": 3.3, "LC-ωPBE-D3(BJ)": 0.3, "CCSD(T)": 0.1, "ωB97M-V in C-PCM": 3.2}, "log10_of_the_dilute_rate_constant_from_the_separate_reactants_by_ωB97M-V_L_per_mol_s": 2.2}, {"celsius": 80, "barrier_by_ωB97M-V_kJ_per_mol": 73.9, "log10_of_the_rate_per_second_with_1_mol_per_L_of_etchant": {"ωB97M-V": 1.9, "PBE0-D3(BJ)": 1.6, "r²SCAN-D4": 2.9, "LC-ωPBE-D3(BJ)": 0.4, "CCSD(T)": 0.2, "ωB97M-V in C-PCM": 2.8}}], "net_reaction": {"about": "That bond's reaction with the neutral reagent, between separate molecules in the continuum with no explicit water, each at 1 mol/L but for water, which is pure. Against eight measured equilibria, ωB97M-V's net reactions are 28 kJ/mol (109%) too favourable for the four in which HF replaces a borate's OH, and 6 (47%) off on average for the rest. Against the NBS tables (Wagman et al., J. Phys. Chem. Ref. Data 11, Suppl. 2, 1982), ωB97M-V in SMD hydrates a lone HF 14 kJ/mol (43%) too weakly, and a water 4 kJ/mol (16%) too strongly, which by itself makes the side with HF too high.", "smiles": "F + O[Si](O)([GeH3])[GeH3] >> O[Si](O)(F)[GeH3] + [GeH4]", "free_energy_at_25_C_kJ_per_mol": {"ωB97M-V": -146.1, "PBE0-D3(BJ)": -128.3, "r²SCAN-D4": -145.7, "LC-ωPBE-D3(BJ)": -135.7, "CCSD(T)": -141.7, "ωB97M-V in C-PCM": -146.4}, "energy_without_thermal_terms_by_ωB97M-V_kJ_per_mol": -138.9}, "other_saddles_or_held_points": {"about": "These are the structures' own B3LYP-D4 energies, with no thermal terms, above the reactants' complex. None is on the paths above.", "list": [{"between": ["intermediate 1", "an adduct"], "is_a_saddle": true, "energy_kJ_per_mol": 42.1, "changing_bonds_ang": ["O–H 1.26", "F–H 1.27", "O–H 1.16", "O–H 1.11"]}, {"between": ["the reactants' complex", "an adduct"], "is_a_saddle": true, "energy_kJ_per_mol": 61.4, "changing_bonds_ang": ["O–H 1.42", "Si–F 2.57", "F–H 1.01"]}]}, "starts_in_the_search": 9032, "series": ["Si–GeH₃, with OH or GeH₃ on the centre, in which what changes is the number of GeH₃ groups on the centre", "Si(GeH₃)–GeH₃, with H or OH on the centre, in which what changes is the number of OH groups on the centre", "Si(GeH₃)–GeH₃, with OH or F on the centre, in which what changes is the number of F groups on the centre", "M(OH)₂ with two M′H₃ groups, one of which leaves, in which what changes is the elements M and M′", "Si(GeH₃)(OH)₂–GeH₃ with each etchant"], "structures_ang": {"the separate cluster": ["O -1.335 -1.035 1.150", "Si -0.541 0.064 0.185", "O -1.574 1.255 -0.349", "Ge 1.015 1.164 1.622", "Ge 0.428 -1.064 -1.697", "H -1.884 -1.717 0.731", "H -2.167 1.060 -1.092", "H 0.290 1.842 2.804", "H 2.030 0.153 2.190", "H 1.793 2.245 0.845", "H 1.190 -0.071 -2.600", "H 1.421 -2.152 -1.238", "H -0.665 -1.744 -2.552"], "the reactants' complex": ["O 0.254 -0.182 -1.286", "Si -0.954 -0.979 -0.474", "O -1.193 -0.337 1.028", "Ge -0.181 -3.243 -0.351", "Ge -3.052 -0.738 -1.603", "F 1.110 2.711 2.633", "F 2.042 2.817 0.527", "O 1.024 -0.055 2.534", "O 2.628 0.166 0.250", "O 0.228 2.482 -1.378", "H 0.180 0.812 -1.374", "H -0.400 -0.257 1.630", "H 0.031 -3.851 -1.755", "H -1.194 -4.139 0.394", "H 1.165 -3.329 0.405", "H -4.190 -1.458 -0.847", "H -2.985 -1.338 -3.025", "H -3.445 0.750 -1.740", "H 1.539 2.781 1.663", "H 1.684 -0.107 1.802", "H 1.004 0.903 2.741", "H 1.906 -0.084 -0.363", "H 2.535 1.143 0.317", "H 0.877 2.675 -0.654", "H -0.613 2.857 -1.072"], "saddle 1": ["O -1.090 -0.892 -0.765", "Si -1.123 0.296 0.427", "O -1.916 1.531 -0.429", "Ge -2.528 -0.282 2.270", "Ge 0.913 1.434 0.937", "F 0.109 -1.464 1.433", "F 2.845 -1.441 -1.607", "O -0.209 2.352 -2.573", "O 0.636 -0.325 -2.877", "O 2.387 -2.062 0.656", "H -0.692 -1.697 -0.389", "H -2.812 1.344 -0.750", "H -1.817 -0.033 3.619", "H -2.935 -1.772 2.232", "H -3.842 0.543 2.300", "H 2.081 0.977 0.038", "H 1.339 1.196 2.402", "H 0.776 2.966 0.753", "H 2.634 -1.693 -0.615", "H -0.852 2.168 -1.858", "H 0.196 1.473 -2.742", "H -0.033 -0.569 -2.199", "H 1.476 -0.647 -2.490", "H 1.447 -1.798 0.982", "H 3.010 -1.606 1.243"], "intermediate 1": ["O 0.063 0.133 0.935", "Si 1.147 -0.448 -0.319", "O -0.014 -0.181 -1.550", "Ge 1.309 -2.612 0.720", "Ge 2.808 1.270 -0.007", "F 2.242 -1.128 -1.591", "F -3.150 2.104 -0.799", "O -0.877 2.759 0.572", "O -2.629 -0.188 -1.103", "O -2.237 -1.136 1.388", "H -0.233 1.065 0.826", "H 0.295 -0.456 -2.427", "H 0.825 -3.741 -0.232", "H 0.511 -2.805 2.037", "H 2.775 -2.990 1.064", "H 4.091 0.718 0.674", "H 2.365 2.469 0.875", "H 3.305 1.890 -1.342", "H -2.936 1.060 -0.941", "H -1.693 2.613 0.044", "H -0.269 3.217 -0.027", "H -2.645 -0.615 -0.204", "H -1.655 -0.196 -1.337", "H -1.334 -0.713 1.294", "H -2.063 -2.088 1.450"], "saddle 2": ["O -0.046 -0.737 -1.020", "Si 0.705 -1.050 0.423", "O -0.056 -0.462 1.796", "Ge 3.003 -1.662 0.454", "Ge 1.925 1.727 0.310", "F 0.044 -2.576 0.591", "F -3.111 1.397 -1.818", "O -0.385 1.627 -2.311", "O -2.829 -0.689 1.791", "O -2.791 -0.793 -0.910", "H -2.919 -0.779 0.077", "H 0.175 0.453 2.016", "H 3.727 -0.940 1.611", "H 3.255 -3.185 0.620", "H 3.676 -1.220 -0.862", "H 1.140 2.943 -0.366", "H 3.304 1.958 -0.440", "H 2.304 2.483 1.658", "H -3.088 -1.517 2.224", "H -1.850 -0.641 1.894", "H 0.010 2.289 -1.715", "H -0.019 0.159 -1.442", "H -3.006 0.442 -1.404", "H -1.815 -0.917 -1.015", "H -1.351 1.690 -2.163"], "intermediate 2": ["O -1.644 2.008 -0.423", "Si -0.204 1.950 -1.182", "O 0.084 0.482 -1.842", "Ge 1.665 2.626 0.122", "Ge 0.299 -0.967 2.590", "F -0.358 3.025 -2.395", "F 0.224 -3.273 -1.328", "O -2.384 -0.306 0.700", "O 1.727 -1.450 -0.800", "O -1.791 -1.364 -1.789", "H -1.975 1.191 0.044", "H 1.250 -0.663 -1.161", "H 1.792 1.724 1.362", "H 1.494 4.086 0.585", "H 2.963 2.521 -0.702", "H 1.711 -1.192 1.849", "H 0.907 0.077 3.637", "H 0.484 -2.237 3.548", "H -0.667 -0.192 -1.912", "H -3.191 -0.371 1.234", "H -1.627 -0.542 1.319", "H 0.880 -2.524 -1.091", "H 1.717 -1.326 0.175", "H -2.125 -1.130 -0.892", "H -1.230 -2.153 -1.651"], "saddle 3": ["O -2.297 -0.541 -1.398", "Si -1.161 0.514 -1.913", "O -0.721 1.585 -0.779", "Ge 0.766 -0.516 -2.861", "Ge 2.066 -1.582 1.032", "F -1.938 1.307 -3.107", "F -2.084 2.268 1.072", "O 1.394 1.440 0.802", "O -0.191 2.027 2.802", "O -1.739 -1.822 0.889", "H -2.111 -1.049 -0.561", "H -0.024 2.884 3.223", "H 1.073 -1.838 -2.133", "H 0.534 -0.833 -4.353", "H 1.999 0.401 -2.745", "H 3.093 -2.274 0.052", "H 0.868 -2.605 0.830", "H 2.609 -2.166 2.399", "H 0.888 1.678 1.650", "H -2.220 -2.657 1.001", "H 0.681 1.489 0.095", "H -1.374 1.891 0.020", "H -0.983 2.168 2.201", "H -0.794 -2.077 0.893", "H 1.664 0.307 0.888"], "the products' complex": ["O 0.929 1.626 -0.919", "Si 2.088 0.553 -0.526", "O 2.149 -0.762 -1.471", "Ge 2.159 0.028 1.799", "Ge -1.911 1.348 2.514", "F 3.472 1.347 -0.851", "F 0.228 -2.341 -1.660", "O -1.538 0.753 -1.279", "O -1.276 -1.501 0.302", "O -1.108 -0.960 -3.428", "H -0.020 1.317 -1.050", "H 1.368 -1.418 -1.536", "H 1.029 -0.946 2.189", "H 2.020 1.289 2.674", "H 3.499 -0.654 2.151", "H -3.165 1.194 1.636", "H -1.565 -0.005 3.158", "H -2.192 2.380 3.622", "H -0.470 -0.626 -4.076", "H -1.555 0.023 -0.613", "H -1.458 0.266 -2.133", "H -0.694 -1.324 1.056", "H -0.732 1.827 1.656", "H -0.575 -1.532 -2.810", "H -0.682 -1.882 -0.401"]}, "run_times": ["search by a learned potential (OrbMol-v2) plus a model of solvation (25 atoms): 803 s on 32 vCPUs (AMD EPYC).", "convergence of saddles, with the descents to their ends, by B3LYP-D4 in C-PCM water, in PySCF, 5 runs (25 atoms): 365 to 1,570 s each on 8 vCPUs (AMD EPYC, Intel Xeon).", "relaxation of the lowest candidates by B3LYP-D4 in C-PCM water, in PySCF, 4 runs (25 atoms): 375 to 458 s each on 8 vCPUs (AMD EPYC).", "vibrations by B3LYP-D4 in C-PCM water, in PySCF, 8 runs (13 to 25 atoms): 135 to 1,226 s each on 16 vCPUs (AMD EPYC, Intel Xeon).", "search by a learned potential (OrbMol-v2) plus a model of solvation, 2 runs (12 to 13 atoms): 92 to 333 s each on 16 vCPUs (AMD EPYC, Intel Xeon).", "relaxation of the lowest candidates by B3LYP-D4 in C-PCM water, in PySCF, 5 runs (2 to 13 atoms): 12 to 197 s each on 4 vCPUs (AMD EPYC, Intel Xeon).", "vibrations by B3LYP-D4 in C-PCM water, in PySCF, 4 runs (2 to 12 atoms): 7 to 189 s each on 4 vCPUs (AMD EPYC, Intel Xeon).", "search by a learned potential (OrbMol-v2) plus a model of solvation, 3 runs (2 to 10 atoms): 11 to 236 s each on 4 vCPUs (AMD EPYC).", "def2-TZVPD single points in PySCF, in four functionals in SMD water, and in ωB97M-V also in C-PCM and a vacuum, 12 runs (2 to 25 atoms): 11 to 1,067 s each on 4 vCPUs (AMD EPYC, Intel Xeon)."]}